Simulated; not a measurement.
{"material": "amorphous SiO₂/largely crystalline HfO₂ with an oxide layer of 75% Ce and 25% Gd", "family": "dipole layers between amorphous silica and largely crystalline hafnia", "design": {"dopant": "Ce", "codopant": "Gd", "share": 25}, "added_cations_1e14_per_cm2": {"Ce": 5.44, "Gd": 1.81}, "method": "Learned potentials made this structure. NEP89 quenched the two films, and PET-MAD relaxed them, and then, with every mass set to 25 u, melted the middle of the stack at 5000 K, held it at 3200 K for 4.5 ps, cooled it to 1400 K in 9 ps and then to 100 K, and relaxed it. r²SCAN in VASP at 420 eV (PAW, Γ point, dipole correction) then relaxed it for up to 12 steps, towards 0.12 eV/Å. Atoms tagged 0 stayed where the potentials put them, and those tagged 2 moved as one body. A threshold shift is the vacuum step of a blank, which is the same stack with a layer of HfO₂, less this stack's. The learned potential is poor for open 4f shells, so it melted Y in place of Gd, and only the DFT relaxation tells the two apart. There Gd is trivalent, with its 4f electrons held in the core, so their levels are left out of the gap. Our DFT code has no PAW file of Eu, Gd or Yb with 4f in the core, so VASP calculated these cells. The undoped ones are our DFT code's.", "check_against_measurements": "This method missed its check: for six elements, differences between mean shifts were 0.32 V off, where 0.25 was allowed and predicting no change gives 0.44. That supports a large change's direction, and not its size. The other quantities are unchecked. No measured shift was compared for Ce. Measured with Gd alone, in other stacks: about −0.35 V from a cap of unknown dose, though +0.11 V without the gate's silicon overlayer (Caraveo-Frescas et al., Applied Physics Letters, 2012).", "limits": "There is no silicon channel, gate metal or fixed charge, and the layer was put at the interface by hand. The potentials have no explicit long-range electrostatics. PET-MAD's energies favour large dipoles more than r²SCAN's do, so it probably exaggerates differences between layers. The slab's free faces can set its gap. The melt's height is fixed by an assumed volume for each oxide, which the added thickness mostly repeats.", "note": "This is one small glass. Its step scatters from glass to glass by 0.6 to 1.2 V, depending on the layer, so only the mean of many is a prediction. A state's shares are of its weight inside VASP's PAW spheres, and another division would give other shares.", "zero_of_the_shifts": "The blank only adds HfO₂ to HfO₂, which should shift nothing, yet its vacuum step lies 0.26 ± 0.05 V from that of the stack with no layer, for an unknown cause. So the zero of these shifts is unsure by about that much, and those from the blank were mostly more negative than the measured ones.", "threshold_shift_of_all_cells_V": {"mean": -0.508, "standard_error": 0.065, "cells": 121, "mean_from_the_stack_with_no_layer": -0.233}, "r2SCAN": {"vacuum_step_hafnia_less_silica_eV": -1.171, "slab_gap_eV": 1.548, "highest_filled_state_shares": {"Si": 0.0, "O": 0.94, "Hf": 0.01, "Gd": 0.04, "Ce": 0.01}, "lowest_empty_state_shares": {"Si": 0.0, "O": 0.01, "Hf": 0.0, "Gd": 0.0, "Ce": 0.99}, "threshold_shift_V": -0.851, "largest_force_left_eV_per_angstrom": 0.175, "dopants": {"Ce": {"effective_coordination_number": 5.27, "oxygen_bond_angstrom": 2.219, "share_of_its_oxygens_on_Si": 0.37, "share_of_its_oxygens_on_Hf": 0.59}, "Gd": {"effective_coordination_number": 5.04, "oxygen_bond_angstrom": 2.244, "share_of_its_oxygens_on_Si": 0.55, "share_of_its_oxygens_on_Hf": 0.55}}, "Si_O_Si_bridges": 42, "oxygens_on_one_Si": 13, "O_O_bonds": 0}, "structure_from_the_learned_potentials": {"cell_angstrom": [10.5, 10.5, 30.0], "elements": "Si O Si O Si O Si Si O O O Si O Si O O O Si O O O O Si O Si O O O O Si O O O O O O Si Si Si Si Si O O O O O Si O O O O O O O O O Si O O O Si Si O O O Si O Si O O Si Si O O Hf Hf O O Hf O Hf O O O O Hf Hf O Hf O Hf O O Hf O O O O O Hf O Hf O O O O Hf O O O O Hf O O Hf O O Hf Hf O O Hf O Hf Hf O Hf O O O Hf O O O Hf O O O O O O Hf Hf O Gd O O Ce O O Ce Gd O O O O Ce O O O O O Ce Ce O O Ce", "tags": "01010000111111011111110110011001001011101000011110000010000101001101001012122112212112211222111221112121111122121111221112221212122122122212122211111111111111111111111", "positions_angstrom": [[3.743, 9.258, 7.585], [5.632, 3.462, 10.926], [0.996, 9.025, 6.744], [3.586, 2.067, 11.282], [5.669, 6.847, 7.751], [3.729, 0.395, 7.799], [1.188, 6.043, 6.424], [9.689, 3.949, 6.193], [6.41, 6.725, 13.808], [1.506, 6.725, 14.368], [2.683, 1.516, 13.593], [8.716, 1.238, 9.641], [1.778, 6.978, 10.257], [1.931, 5.391, 10.688], [6.398, 7.084, 9.176], [7.411, 3.168, 12.734], [8.439, 2.587, 10.568], [7.199, 3.52, 11.167], [0.474, 4.724, 10.221], [9.131, 10.477, 10.555], [6.562, 10.062, 18.816], [5.07, 2.559, 13.566], [3.985, 4.706, 6.546], [0.383, 1.406, 11.746], [4.064, 1.574, 12.755], [5.349, 4.508, 5.62], [6.988, 3.467, 7.453], [0.303, 1.394, 14.787], [4.842, 0.13, 12.724], [10.188, 5.199, 8.858], [9.614, 4.097, 7.82], [8.903, 7.387, 14.267], [8.946, 6.193, 9.143], [3.477, 3.138, 6.784], [2.206, 5.31, 12.261], [4.702, 2.614, 8.866], [6.712, 2.548, 14.149], [7.62, 7.565, 13.174], [4.19, 3.196, 10.281], [4.295, 1.884, 7.481], [1.841, 1.013, 14.879], [2.595, 9.152, 6.436], [4.532, 5.652, 7.796], [8.241, 4.316, 5.487], [0.747, 9.041, 8.354], [3.156, 4.45, 10.076], [1.791, 5.248, 13.85], [7.936, 7.321, 11.528], [2.087, 9.906, 15.074], [8.18, 1.117, 6.449], [0.695, 7.567, 6.077], [9.844, 1.242, 8.459], [0.072, 10.287, 6.255], [0.232, 5.026, 5.607], [1.258, 9.532, 10.749], [2.716, 5.594, 6.02], [6.854, 4.629, 6.302], [5.634, 1.477, 6.669], [7.288, 1.22, 8.86], [1.278, 3.232, 18.691], [9.772, 1.103, 6.807], [0.016, 10.334, 11.475], [5.046, 8.304, 7.248], [3.22, 8.6, 8.978], [7.498, 5.01, 10.74], [7.662, 6.492, 10.145], [6.85, 6.189, 6.812], [1.714, 8.49, 9.604], [0.929, 5.877, 8.035], [10.278, 2.436, 6.009], [5.997, 10.083, 13.743], [7.044, 1.832, 7.364], [4.021, 3.076, 18.765], [2.979, 3.121, 22.5], [2.635, 10.13, 20.405], [1.73, 6.613, 24.086], [5.834, 4.868, 24.51], [9.152, 6.771, 18.676], [2.676, 3.125, 20.34], [0.584, 4.864, 24.513], [1.731, 3.115, 24.086], [4.104, 1.421, 20.829], [8.228, 3.115, 22.5], [6.836, 1.381, 20.554], [9.382, 4.974, 20.77], [9.642, 8.363, 22.982], [6.98, 3.116, 24.087], [5.254, 1.054, 17.064], [0.103, 4.911, 19.038], [0.586, 8.364, 24.507], [4.393, 8.367, 22.982], [5.508, 10.117, 22.697], [4.009, 6.598, 19.137], [5.285, 4.929, 19.15], [1.567, 1.361, 20.477], [0.586, 1.366, 24.509], [8.228, 6.618, 22.5], [6.828, 4.868, 20.61], [1.226, 6.609, 18.815], [5.293, 8.28, 19.274], [3.027, 4.869, 24.458], [7.952, 6.646, 20.361], [0.256, 6.612, 22.697], [1.557, 4.838, 20.604], [4.062, 8.435, 20.89], [9.388, 8.341, 20.784], [7.996, 10.082, 20.397], [9.341, 1.342, 20.756], [0.258, 3.116, 22.696], [2.977, 10.115, 22.499], [4.649, 8.264, 17.276], [9.643, 4.864, 22.983], [6.858, 0.879, 14.314], [4.107, 4.727, 20.841], [5.352, 1.421, 19.143], [1.529, 8.422, 20.536], [8.278, 1.369, 24.458], [1.729, 10.114, 24.084], [0.129, 8.369, 18.934], [1.419, 10.03, 18.553], [7.12, 9.137, 13.102], [9.643, 1.366, 22.982], [5.835, 1.366, 24.512], [6.979, 6.616, 24.085], [7.911, 3.141, 20.412], [3.028, 8.366, 24.457], [2.56, 6.621, 20.436], [3.027, 1.367, 24.451], [6.833, 8.373, 20.684], [8.274, 4.867, 24.455], [4.393, 4.867, 22.983], [4.051, 10.174, 18.968], [8.278, 8.366, 24.458], [8.227, 10.117, 22.501], [9.051, 6.782, 16.474], [5.507, 3.116, 22.698], [2.978, 6.616, 22.5], [5.836, 8.368, 24.509], [8.386, 2.781, 14.773], [0.254, 10.115, 22.696], [7.498, 8.194, 16.598], [4.395, 1.366, 22.981], [6.981, 10.116, 24.087], [5.507, 6.618, 22.695], [5.765, 6.874, 15.865], [6.189, 3.264, 15.546], [10.413, 8.252, 16.748], [9.938, 2.616, 13.2], [9.218, 9.94, 18.771], [2.943, 4.526, 14.763], [0.068, 1.362, 18.767], [0.43, 8.504, 14.493], [6.476, 6.631, 18.871], [5.376, 9.418, 15.092], [7.451, 5.544, 16.355], [2.586, 1.593, 16.227], [8.15, 3.577, 16.789], [9.202, 3.285, 18.871], [8.68, 1.372, 17.111], [4.82, 5.088, 17.07], [6.571, 3.176, 18.704], [9.955, 4.994, 16.972], [4.058, 3.374, 16.167], [7.424, 10.272, 16.72], [10.212, 9.596, 12.841], [0.45, 4.298, 13.821], [3.688, 9.998, 16.712]]}, "structure_after_r2SCAN": {"cell_angstrom": [10.5, 10.5, 30.0], "elements": "Si O Si O Si O Si Si O O O Si O Si O O O Si O O O O Si O Si O O O O Si O O O O O O Si Si Si Si Si O O O O O Si O O O O O O O O O Si O O O Si Si O O O Si O Si O O Si Si O O Hf Hf O O Hf O Hf O O O O Hf Hf O Hf O Hf O O Hf O O O O O Hf O Hf O O O O Hf O O O O Hf O O Hf O O Hf Hf O O Hf O Hf Hf O Hf O O O Hf O O O Hf O O O O O O Hf Hf O Gd O O Ce O O Ce Gd O O O O Ce O O O O O Ce Ce O O Ce", "tags": "01010000111111011111110110011001001011101000011110000010000101001101001012122112212112211222111221112121111122121111221112221212122122122212122211111111111111111111111", "positions_angstrom": [[3.743, 9.258, 7.585], [5.564, 3.724, 10.798], [0.996, 9.025, 6.744], [3.497, 2.222, 11.188], [5.669, 6.847, 7.751], [3.729, 0.395, 7.799], [1.188, 6.043, 6.424], [9.689, 3.949, 6.193], [6.194, 6.829, 13.612], [1.431, 6.75, 14.318], [2.536, 1.464, 13.432], [8.706, 1.27, 9.627], [1.706, 7.035, 10.264], [1.894, 5.448, 10.645], [6.398, 7.084, 9.176], [7.216, 3.061, 12.601], [8.392, 2.655, 10.503], [7.122, 3.588, 11.079], [0.449, 4.734, 10.225], [9.072, 10.495, 10.535], [6.129, 10.29, 18.657], [4.883, 2.622, 13.487], [3.985, 4.706, 6.546], [0.276, 1.463, 11.69], [3.923, 1.642, 12.632], [5.349, 4.508, 5.62], [6.988, 3.467, 7.453], [0.092, 1.53, 14.593], [4.769, 0.239, 12.52], [10.188, 5.199, 8.858], [9.614, 4.097, 7.82], [8.673, 7.456, 14.231], [8.946, 6.193, 9.143], [3.477, 3.138, 6.784], [2.188, 5.337, 12.21], [4.702, 2.614, 8.866], [6.518, 2.621, 14.067], [7.455, 7.66, 13.078], [4.137, 3.325, 10.195], [4.295, 1.884, 7.481], [1.614, 1.106, 14.708], [2.595, 9.152, 6.436], [4.532, 5.652, 7.796], [8.241, 4.316, 5.487], [0.747, 9.041, 8.354], [3.102, 4.559, 9.959], [1.632, 5.275, 13.748], [7.893, 7.442, 11.475], [1.826, 10.006, 14.993], [8.18, 1.117, 6.449], [0.695, 7.567, 6.077], [9.844, 1.242, 8.459], [0.072, 10.287, 6.255], [0.232, 5.026, 5.607], [1.244, 9.61, 10.728], [2.716, 5.594, 6.02], [6.854, 4.629, 6.302], [5.634, 1.477, 6.669], [7.288, 1.22, 8.86], [0.869, 3.475, 18.579], [9.772, 1.103, 6.807], [-0.032, 10.376, 11.433], [5.046, 8.304, 7.248], [3.22, 8.6, 8.978], [7.589, 5.078, 10.844], [7.67, 6.532, 10.138], [6.85, 6.189, 6.812], [1.709, 8.537, 9.61], [0.929, 5.877, 8.035], [10.278, 2.436, 6.009], [5.826, 10.175, 13.63], [7.044, 1.832, 7.364], [3.614, 3.29, 18.611], [2.498, 3.365, 22.33], [2.204, 10.362, 20.237], [1.249, 6.857, 23.916], [5.352, 5.112, 24.34], [8.734, 6.982, 18.558], [2.252, 3.37, 20.188], [0.102, 5.108, 24.343], [1.249, 3.36, 23.916], [3.665, 1.646, 20.66], [7.747, 3.359, 22.331], [6.395, 1.607, 20.394], [8.931, 5.223, 20.634], [9.161, 8.608, 22.812], [6.499, 3.36, 23.917], [4.944, 1.338, 16.903], [-0.301, 5.15, 18.936], [0.105, 8.608, 24.337], [3.911, 8.612, 22.812], [5.026, 10.361, 22.527], [3.591, 6.827, 18.993], [4.87, 5.17, 19.006], [1.152, 1.612, 20.357], [0.104, 1.61, 24.339], [7.746, 6.863, 22.33], [6.39, 5.093, 20.446], [0.793, 6.861, 18.688], [4.863, 8.491, 19.132], [2.545, 5.113, 24.288], [7.51, 6.869, 20.217], [-0.225, 6.856, 22.527], [1.127, 5.088, 20.463], [3.605, 8.686, 20.718], [8.93, 8.591, 20.636], [7.525, 10.304, 20.258], [8.884, 1.563, 20.6], [-0.223, 3.36, 22.526], [2.496, 10.359, 22.329], [4.335, 8.433, 17.131], [9.162, 5.108, 22.813], [6.648, 0.955, 14.31], [3.664, 4.957, 20.675], [4.927, 1.639, 19.007], [1.09, 8.652, 20.418], [7.796, 1.613, 24.288], [1.248, 10.358, 23.914], [-0.302, 8.597, 18.854], [0.915, 10.274, 18.513], [6.996, 9.249, 13.053], [9.162, 1.61, 22.813], [5.354, 1.61, 24.342], [6.498, 6.861, 23.915], [7.463, 3.379, 20.254], [2.546, 8.61, 24.287], [2.128, 6.866, 20.282], [2.546, 1.612, 24.282], [6.384, 8.605, 20.526], [7.793, 5.111, 24.285], [3.911, 5.111, 22.813], [3.617, 10.404, 18.774], [7.797, 8.61, 24.288], [7.746, 10.362, 22.331], [8.686, 6.98, 16.395], [5.025, 3.36, 22.528], [2.496, 6.86, 22.33], [5.354, 8.613, 24.339], [8.173, 2.913, 14.668], [-0.227, 10.359, 22.527], [7.136, 8.389, 16.445], [3.914, 1.61, 22.811], [6.5, 10.36, 23.918], [5.025, 6.862, 22.525], [5.394, 7.031, 15.651], [5.977, 3.445, 15.399], [10.003, 8.493, 16.664], [9.714, 2.74, 13.028], [8.726, 10.129, 18.606], [2.696, 4.451, 14.659], [-0.35, 1.603, 18.689], [0.265, 8.502, 14.459], [6.056, 6.86, 18.737], [5.052, 9.5, 14.887], [7.112, 5.766, 16.232], [2.347, 1.721, 16.042], [7.84, 3.8, 16.65], [8.797, 3.545, 18.758], [8.422, 1.595, 17.016], [4.5, 5.284, 16.936], [6.157, 3.39, 18.553], [9.62, 5.227, 16.852], [3.856, 3.464, 16.127], [7.26, 10.425, 16.691], [10.132, 9.609, 12.77], [0.224, 4.443, 13.628], [3.507, 10.201, 16.5]]}, "run_times": ["melt and quench of 2 cells with the learned potential PET-MAD, 64 runs (167 atoms): 2,707 to 6,148 s each on 4 vCPUs (AMD EPYC, Intel Xeon).", "r²SCAN relaxation in VASP, 127 runs (167 atoms): 1,610 to 22,745 s each on 16 vCPUs (AMD EPYC, Intel Xeon).", "HSE06 single point in VASP, 4 runs (167 atoms): 1,684 to 2,945 s each on 16 vCPUs (AMD EPYC, Intel Xeon).", "r²SCAN relaxation in VASP, with no result as it passed its time limit: 24,004 s on 16 vCPUs (Intel Xeon)."]}